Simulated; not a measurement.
{"formula": "Ag2In2Te3S", "space_group": "C2", "property": "point defect", "of": {"defect": "Mn on In's site"}, "method": {"name": "HSE06 supercell at one k-point, with the atoms held where r²SCAN+rVV10 left them after a search in PBEsol, and corrected for its size", "program": "VASP 6.6.1, with our DFT code for the band gap and the permittivities, and pydefect 0.10.1 for the correction", "known_error": "Twelve levels of V to Ni in five semiconductors, none an oxide or halide, lay 0.2 eV too near the valence band on average and up to 0.75."}, "notes": ["Charges from +4 to −4 were calculated, in a supercell of 48 atoms whose images lie 11.8 Å apart. There, at one mean-value k-point, away from Γ, VASP relaxed 52 defect structures with PBEsol, and then, with r²SCAN+rVV10, the best at each charge that the defect held. A relaxation stops, often at its first step in the second functional, once it is predicted to gain under 4 meV more in the first or 8 meV in the second, and that gain is counted. One that runs out of steps may have up to 50 meV left. The size correction (after Kumagai and Oba) uses a static permittivity of 11.6 to 12.4 by axis.", "Where Mn has a partly filled d or f shell, its levels are less sure, since its structures and spins come from semilocal functionals, and a hybrid too can misplace such a shell.", "Only the nearest neighbours are listed, so longer bonds may be left out.", "The remaining notes are on the crystal's structure and ground state.", "r²SCAN+rVV10 puts Cu's and Ag's filled d levels too high, so such a compound's gap is typically 0.6 to 1.1 eV too narrow, and can close.", "With spin–orbit coupling a gap in r²SCAN+rVV10 is usually too narrow, so it needn't be nearer the real one than the gap without."], "caution": "Some of these results are doubtful; see the notes after them.", "values": {"host_band_gap_eV": 1.06, "stable_charges": [0, -1], "transition_levels": [{"charges": "0/-1", "above_valence_band_eV": null, "below_conduction_band_eV": null}]}, "structure": {"cell": {"a": 13.753, "b": 6.366, "c": 6.272, "beta": 116.12}, "sites": [["Ag", "4c", 0.1113, 0, 0.8247], ["In", "4c", 0.1216, 0.4691, 0.3816], ["Te", "2a", 0, 0.735, 0], ["Te", "4c", 0.248, 0.2225, 0.2353], ["S", "2b", 0, 0.2532, 0.5]], "relaxed_in": "r²SCAN+rVV10", "starting_structure": "a calculated one, made by putting other elements into a structure from the Materials Project or the Crystallography Open Database and relaxing it with the learned potential PET-OMat"}, "ground_state": {"method": "r²SCAN+rVV10", "program": "our DFT code", "energy_above_hull_meV_per_atom": 22, "magnetic_order": "none"}, "notes_on_the_results": {"notes": ["VASP then ran HSE06 on five of the defect's structures and on the perfect cell, with the atoms held. Those are the states that were stable in r²SCAN or might become so, with any other spin that lay lowest in PBEsol but that neither of the two could hold, and the hybrid hasn't tested any other charge. The valence-band top is the perfect cell's highest level, moved by r²SCAN's step from its k-point to the true top, and the gap of 1.1 eV is HSE06's by our DFT code. These values leave out spin–orbit coupling, which narrows the ground state's gap by 0.11 eV.", "A carrier is widely spread in the hybrid. In so small a cell its exchange with itself and the size correction then make its level too deep, so that isn't settled. In our tests such acceptors came out 0.15 to 0.35 eV deeper than measured.", "As the Fermi level rises through the gap, the defect's charge goes from 0 to −1. (0/−1) isn't settled, and came out 0.21 eV above the valence-band top and 0.86 eV below the conduction-band bottom. No positive state was found to be stable in the gap (though the crossing (+1/0) lies only 0.16 eV inside the valence band).", "Counting from the valence-band top, the study from r²SCAN+rVV10's energies, in the same gap, has (0/−1) at 0.18 eV.", "At a charge of 0, with four unpaired electrons and 87% of the atoms' spin on one Mn, it has 1 S at 2.34 Å and 3 Te at 2.71 Å, where In had 1 S at 2.52 Å and 3 Te at 2.79 Å. At a charge of −1, with five unpaired electrons and 97% of the atoms' spin on one Mn, it has 1 S at 2.35 Å and 3 Te at 2.73 Å, where In had 1 S at 2.52 Å and 3 Te at 2.79 Å.", "In HSE06 some of the charge is in a band at a charge of +2 and −4, so those are left out.", "At a charge of +1, HSE06 leaves a force of 0.7 eV/Å, net of any in the perfect cell, on an atom of a localised state that misses being stable by 0.16 eV, so that state might gain up to some tenths of an eV by relaxing. At a charge of 0 a carrier has a wide orbital, which in so small a cell gains up to 0.09 eV too much by exchange with itself, so it may be bound that much less."]}, "run_times": {"this_property": ["Our DFT code, r²SCAN single point, 2 runs (8 atoms): 9 s (36 k-points) and 50 s (147 k-points) on 4 vCPUs.", "Our DFT code, r²SCAN single point with band energies, 3 runs (8 atoms): from 18 s (96 k-points, bands at 5 k-points) to 88 s (96 k-points, bands at 141 k-points) on 4 vCPUs, summing to 2.1 min.", "Our DFT code, HSE06 single point with band energies (8 atoms, 60 k-points, bands at 1 k-point): 2.1 min on 16 vCPUs (AMD EPYC).", "Our DFT code, HSE06 single point (8 atoms, 60 k-points): 2.0 min on 16 vCPUs (AMD EPYC).", "Our DFT code, r²SCAN DFPT Γ-point phonons, permittivity and Born charges with their ground state (8 atoms, 147 k-points, further k-points of its own for the field's response): 9.1 min on 4 vCPUs (Intel Xeon 6975P-C).", "pydefect, finite-size charge corrections, 62 runs: 2 to 3 s each on 4 vCPUs, summing to 2.3 min.", "Its runs, timed or not, include those on the perfect crystal, and the semilocal search for the defect's structures."]}}